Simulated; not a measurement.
{"formula": "CaCuSeF", "space_group": "P4/nmm", "property": "vacancy", "of": {"defect": "Se vacancy", "charge": 0}, "method": {"name": "r²SCAN supercell, relaxed in a fixed cell", "program": "dft", "known_error": "In 25 pure metals the vacancy's energy was 0.3 eV from the measured one on average and up to 1.1 eV off, and five vacancies other than O's in compounds with a gap were 0.2 to 1.1 eV too low; no alloy or metallic compound was checked, and of magnetic compounds only two oxides, whose O vacancies were 0.3 and 0.9 eV too high."}, "notes": ["It is in a supercell of 64 atoms that repeats every 11.0 Å.", "In the compound the chemical potential of Se is at most its element's, and wherever it is lower, the vacancy costs less by as much.", "Only the neutral defect was calculated, though in a crystal with a gap a charged one may cost less.", "The remaining notes are on the crystal's structure and ground state.", "r²SCAN puts Cu's and Ag's filled d levels too high, so such a compound's gap is typically 0.6 to 1.1 eV too narrow, and can close."], "structure": {"origin_choice": 2, "cell": {"a": 3.885, "c": 8.652}, "sites": [["Ca", "2c", 0.25, 0.25, 0.3488], ["Cu", "2a", 0.75, 0.25, 0], ["Se", "2c", 0.25, 0.25, 0.8177], ["F", "2b", 0.75, 0.25, 0.5]], "relaxed_in": "r²SCAN", "starting_structure": "a calculated one, made by putting other elements into a structure from the Materials Project or the Crystallography Open Database and relaxing it with the learned potential PET-OMat"}, "values": {"formation_energy_with_its_atom_put_in_its_element_eV": 2.82, "the_same_with_no_atom_moved_eV": 3.47, "element_as": "trigonal Se (space group P3_121)", "change_of_net_moment_muB": 0.0}, "ground_state": {"method": "r²SCAN", "program": "dft", "energy_above_hull_meV_per_atom": 11, "magnetic_order": "none"}, "notes_on_the_results": {"notes": ["Relaxing moves the nearest atoms: 4 Cu by 0.33 Å inwards. The distances that shorten by 0.4 Å or more, to under 3.6 Å, are 2 Cu–Cu from 3.88 to 3.40 Å.", "The crystal's gap in r²SCAN is 1.82 eV, and the vacancy leaves no level deep in it, and no free electrons or holes. Its filled levels lie in the valence band or near it, so any electrons that it frees lie that low, which doesn't rule out a deep donor.", "A learned potential (PET-OMat) gave DFT its first guess, and found no other low minimum by pushing the atoms around this vacancy. From the undistorted crystal, DFT reached the same energy."]}, "run_times": {"this_property": ["The learned potential PET-OMat, relaxations of a supercell with a vacancy (63 atoms, 1 defect position): 48 s on 16 vCPUs (AMD EPYC).", "r²SCAN relaxation in a fixed cell, 3 runs (2×2×2 k-mesh): from 23 s (63 atoms, 5 steps) to 32 s (64 atoms, 5 steps) on 16 vCPUs (AMD EPYC), summing to 86 s.", "r²SCAN single point, 5 runs (63 atoms): from 22 s (16 k-points) to 28 s (2×2×2 k-mesh, spin-polarised) on 16 vCPUs (AMD EPYC), summing to 2.1 min.", "r²SCAN single point, 3 runs: from 7 s (8 atoms, 128 k-points) to 43 s (63 atoms, 2×2×2 k-mesh) on 4 vCPUs (AMD EPYC), summing to 57 s.", "Together these used 74 vCPU-minutes.", "Its runs, timed or not, include those on the perfect crystal, but not any shared ones behind its element's energy."]}}